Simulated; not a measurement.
{"formula": "Tl2RuBr2Cl4", "space_group": "C2/m", "property": "band gap", "method": {"name": "HSE06, without phonons or spin–orbit coupling", "program": "dft", "known_error": "In our one test on a magnet of a 4d or 5d metal HSE06's gap was about 2 eV wider than the measured one, and in 44 magnetic insulators of 3d metals it missed by 0.7 eV on average."}, "notes": ["Whether the gap is direct is judged in the zone of the magnetic cell, which is twice as large as the crystal's primitive cell and folds its bands.", "Spin–orbit coupling, which is left out, may change this gap.", "The remaining notes are on the crystal's structure and ground state.", "The magnetic orders were compared without spin–orbit coupling, which is strong on Ru, and can change which is lowest.", "r²SCAN+rVV10 can choose the wrong magnetic order, or give one to a crystal that really has none."], "values": {"band_gap_eV": 1.26, "gap_type": "indirect", "least_direct_gap_eV": 1.54, "band_gap_with_spin_orbit_eV": null}, "structure": {"cell": {"a": 9.701, "b": 10.256, "c": 6.812, "beta": 135.18}, "sites": [["Tl", "4h", 0, 0.2466, 0.5], ["Ru", "2a", 0, 0, 0], ["Br", "4g", 0, 0.2433, 0], ["Cl", "4i", 0.2086, 0, 0.48], ["Cl", "4i", 0.2671, 0, 0.0583]], "relaxed_in": "r²SCAN+rVV10", "starting_structure": "a calculated one from the Alexandria database"}, "ground_state": {"method": "r²SCAN+rVV10", "program": "dft", "energy_above_hull_meV_per_atom": 0, "band_gap_eV": 0.17, "band_gap_with_spin_orbit_eV": 0.16, "magnetic_order": "antiferromagnetic"}, "notes_on_the_results": {"notes": ["HSE06 with spin–orbit coupling isn't set up here for magnets. The change that the coupling makes in r²SCAN+rVV10 would leave a gap of 1.24 eV, but what it does to this partly filled shell there needn't hold in HSE06."]}, "run_times": {"this_property": ["HSE06 single point with band energies (18 atoms, 18 k-points, bands at 9 k-points, spin-polarised): 47 s on 16 vCPUs (AMD EPYC)."]}}